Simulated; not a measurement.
{"formula": "Pt2Al3", "space_group": "P-3m1", "property": "relaxed structure and ground state", "method": {"name": "LDA", "program": "dft", "in_general": "The crystal is relaxed with density functional theory in a plane-wave PAW code, using LDA, the local density approximation, with spin. DFT starts from a learned potential's guess (PET-MAD or PET-OMat) where that lies near the starting structure, and from the starting structure too where the guess goes far. A few collinear magnetic orders are tried wherever a moment survives, and the relaxation keeps the starting symmetry unless such an order lowers it. All this is at 0 K, for perfectly ordered crystals, without zero-point energy, spin–orbit coupling, a Hubbard U or long-range dispersion forces.", "caveats": ["Its PAW files were made for PBE, and in tests two programs' LDA formation energies typically differed by 0.01 eV per atom, and by 0.02 in oxides."]}, "values": {"volume_Å3_per_atom": 15.53, "density_g_per_cm3": 10.07, "formation_energy_eV_per_atom": -1.025, "band_gap_eV": 0.0, "magnetic_order": "none"}, "structure": {"cell": {"a": 4.174, "c": 5.147}, "sites": [["Pt", "2d", "1/3", "2/3", 0.1649], ["Al", "1a", 0, 0, 0], ["Al", "2d", "1/3", "2/3", 0.6465]], "relaxed_in": "LDA", "starting_structure": "a calculated one from the Materials Project", "before_relaxation": {"space_group": "P-3m1", "cell": {"a": 4.207, "c": 5.189}, "sites": [["Pt", "2d", "1/3", "2/3", 0.1661], ["Al", "1a", 0, 0, 0], ["Al", "2d", "1/3", "2/3", 0.6468]]}}, "notes_on_the_results": {"notes": ["Relaxed Pt₂Al₃: space group P-3m1, 5 atoms in the primitive cell, 15.53 Å³ per atom, 10.07 g/cm³", "Neighbours: Pt has 8 Al at 2.48 to 2.67 Å and 3 Pt at 2.95 Å. Al1 has 6 Pt at 2.55 Å and 6 Al at 3.02 Å. Al2 has 5 Pt (1 at 2.48, 3 at 2.60 and 1 at 2.67 Å) and 6 Al (3 at 2.84 and 3 at 3.02 Å).", "Formation energy: −1.025 eV per atom, from fcc Pt (space group Fm-3m) and fcc Al (space group Fm-3m).", "Magnetism: no moments. No lower state came from starting with parallel spins.", "Band gap (LDA): none, so it is a metal. The density of states at the Fermi level, averaged over about 0.1 eV, is 0.17 per eV per atom."]}, "run_times": {"this_calculation": ["LDA single point, 5 runs (5 atoms): from 3 s (525 k-points, light settings) to 5 s (525 k-points, spin-polarised, light settings) on 4 vCPUs (AMD EPYC), summing to 21 s.", "LDA relaxation (5 atoms, 486 k-points, 5 steps): 5 s on 4 vCPUs (AMD EPYC).", "LDA single point with band energies (5 atoms, 800 k-points, bands at 330 k-points): 7 s on 4 vCPUs (AMD EPYC).", "Together these used 2.2 vCPU-minutes."]}}